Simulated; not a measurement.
{"subject": "A step of wet etching: the Si–O bond of Si(OSiH₃)(OH)F–OSiH₃, attacked in water by H₃O⁺ (hydrolysis), with 3 further water molecules", "context": "The cluster is a free molecule that stands for one site of SiO₂, with no lattice to hold it. The etchant is met in acid baths. Clusters and etchants are crossed systematically, so this needn't be a workable etch, and one step's rate isn't a film's etch rate.", "cluster_smiles": "O[Si:1](F)(O[SiH3])[O:2][SiH3]", "etchant_smiles": "[OH3+:3]", "numbered_atoms": "1 is the centre, 2 leaves it, and 3 or an atom like it attacks. Protons on N, O, S and halogens are free to move, so the names are of the starting forms.", "total_charge": 1, "method": {"search": "A learned potential (OrbMol-v2), with a correction for the solvent that we fitted to DFT, searched at random for the complexes, intermediates and saddles, with protons passing directly or by way of the other molecules. It kept only paths on which the named etchant breaks the named bond, though a water may bind the centre too, and which leave the cluster's other bonds whole. So an attack by another of the molecules, on another bond or on a capping group may be faster. Most of that search ran on a quicker network that we taught to copy the potential, which then refined the lowest. All structures are closed shells, so no path by way of radicals, or of the solid's own electrons and holes, was searched.", "structures_and_vibrations": "B3LYP-D4 in PySCF, in a C-PCM continuum of water with SMD's radii (but at least 2 Å for metals), then converged the lowest candidates, followed each saddle downhill to both its ends by relaxations in short steps, and gave the vibrations, by differences of its forces. Its basis is def2-SVP on H to F, and def2-TZVP on heavier atoms without the main groups' f functions, with diffuse functions on N, chalcogens and halogens. Every structure, vibration and energy here is from DFT or beyond. ", "energies": "Final energies are single points by PySCF, in the def2-TZVPD basis with density fitting, in SMD's continuum of water at 25 °C, with SMD18's radii for Br and I and at least 2 Å for each metal. Elements past Kr have def2's scalar-relativistic core potentials, and there is no other relativity, no spin–orbit coupling and no counterpoise correction. The second continuum is C-PCM, with 1.2 times the van der Waals radii (1.32 Å for H, and at least 2.4 Å for metals) and no surface tensions. The values in a vacuum are on the same structures. There most ions with two or more negative charges don't bind their last electrons, which only the basis holds in. CCSD(T) is a composite estimate of its basis limit in a vacuum, with ωB97M-V's solvation energy added: Hartree–Fock in quadruple zeta, MP2's correlation extrapolated from triple and quadruple zeta (both by PySCF), and Psi4's DLPNO-CCSD(T) less its local MP2 in triple zeta, with its normal cut-offs, but for a tight one on pairs and looser ones on triples. The bases are jun-cc-pV(n+d)Z for H, B to F and Al to Cl, cc-pwCVnZ for the d block, and aug-cc-pwCVnZ less its highest diffuse shell for the heavier p block, with core potentials from Cu on. The d block's outer cores and the heavier p block's d shells are correlated, and other cores are frozen. On 14 small reactions of ours, the local approximation was 0.014 eV (0.6% of their mean size) from canonical CCSD(T) on average, and at most 0.04 eV (3%), and bound every complex a little too weakly.", "charges_and_bond_orders": "Charges, Wiberg's bond orders (both in intrinsic atomic orbitals) and frontier levels are ωB97M-V's in SMD. Atoms are numbered by their lines in that point's own structure, and angles are in degrees.", "free_energies": "A free energy adds to each method's energy the zero-point and thermal terms of a rigid rotor and harmonic oscillator, with Grimme's free-rotor entropy for soft modes, at 1 mol/L. Each state is the lowest arrangement that was found for it, with no symmetry number or entropy of conformers, so values are for one bond. Changes of conformer and of hydrogen bonds, the moves of protons away from an intermediate's centre or within the reactants' and products' complexes, and a metal's uptake of water are all taken to be fast.", "barriers_and_rates": "The barrier is the largest rise in free energy along the path, from the separate reactants, their complex, or any intermediate that is reached before that rise's top. B3LYP-D4, with estimated thermal terms, judges which minima off the path are so reached. But where such a minimum seemed deep enough to raise the barrier, and its way in lay within about 30 kJ/mol of that top, ωB97M-V at 25 °C settles it for all methods. Every method's barrier is along the path that is lowest by ωB97M-V, which needn't be its own lowest. Rates are Eyring's, with no tunnelling or recrossing. The continuum is that of pure water at 25 °C at every temperature, which is a rough stand-in for a hot or concentrated bath, and its own entropy is counted in the energy. Bringing molecules together costs a gas's entropy here, so a barrier from the separate reactants probably grows too fast with temperature, by roughly 15 kJ/mol in 100 K, and these rates give no reliable activation energy."}, "known_errors": "These calculations missed their check against measurements, in every method. On 31 measured rates of molecules in water, ωB97M-V's barriers are 13 kJ/mol (17%) off on average, which is over a hundredfold in rate. It orders 49 of 53 clearly different pairs of molecules' rates rightly, but its differences are about as far off as the measured ones are large. Against 19 etch rates of Si, Ge and their compounds, each taken as one site's barrier, it's 27 kJ/mol (30%) off, and orders only 16 of 21 clear pairs rightly, so it doesn't predict selectivities. Its 22 activation energies are 30 kJ/mol (51%) too low on average. No molecule tested an oxidation, fluoride's attack on Si, or any bond of Si or Ge but Si–O, and nothing tested HfO₂, ZrO₂, a low-k film or any III–V compound but AlN. For Si–O bonds, ωB97M-V's barriers are 13 kJ/mol (19%) too high on average for four methylsiloxanes with H₃O⁺ and OH⁻, but 30 (30%) too low against six etch rates of silica. H₃O⁺ has to stay beside the bond, and one of its own few waters attacks, so its barrier is probably higher than in a bath. Water's own path also runs in such a bath, so a barrier above water's doesn't mean that this etchant slows the step. In our own tests, three new searches in place of the one, with an earlier and less thorough way of following them up, moved 102 barriers by 4 kJ/mol (6%) on average, 13 of them by over 10, and by at most 26. Converging and vibrating the structures again in a triple-zeta basis on every atom moved 21 smaller cases' barriers by 1.2 kJ/mol (1.4%) on average, and by at most 4. The forces leave out the grid's response. Adding it, on a finer grid, moved 34 structures' free energies by 0.3 kJ/mol on average (0.4% of a typical barrier), and by at most 3.", "separate_reactants": {"about": "The zero of every level is the cluster alone at 1 mol/L, and the etchant together with its waters at 1 mol/L, each in the continuum.", "cluster": {"centre": "Si2", "centre's_charge": 2.02, "centre's_neighbours": [{"atoms": "Si2–O6", "group": "O(Si), which leaves", "length_ang": 1.603, "bond_order": 0.75, "charge": -1.02, "hydrogen_bonds_accepted": 0}, {"atoms": "Si2–O1", "group": "OH", "length_ang": 1.622, "bond_order": 0.77, "charge": -0.91, "hydrogen_bonds_accepted": 0, "angle_from_the_leaving_atom": 109}, {"atoms": "Si2–F3", "group": "F", "length_ang": 1.608, "bond_order": 0.62, "charge": -0.58, "hydrogen_bonds_accepted": 0, "angle_from_the_leaving_atom": 107}, {"atoms": "Si2–O4", "group": "O(Si)", "length_ang": 1.606, "bond_order": 0.75, "charge": -1.02, "hydrogen_bonds_accepted": 0, "angle_from_the_leaving_atom": 113}], "highest_filled_eV": -11.228, "lowest_empty_eV": 0.647}, "etchant_with_its_waters": {"molecules": "H₃O⁺ + 3 H₂O", "highest_filled_eV": -12.24, "imaginary_modes_counted_as_real_per_cm": ["30i"]}}, "mechanism": "associative: the centre takes a new group, and the bond breaks afterwards", "lowest_path_found": [{"point": "the reactants' complex", "molecules": "Si₃H₇O₃F + H₃O⁺ + 3 H₂O", "energy_without_thermal_terms_by_ωB97M-V_kJ_per_mol": -31.1, "centre": "Si2", "centre's_charge": 2.01, "centre's_neighbours": [{"atoms": "Si2–O6", "group": "O(Si), which leaves", "length_ang": 1.604, "bond_order": 0.76, "charge": -1.01, "hydrogen_bonds_accepted": 0}, {"atoms": "Si2–O1", "group": "OH", "length_ang": 1.624, "bond_order": 0.76, "charge": -0.9, "hydrogen_bonds_accepted": 1, "angle_from_the_leaving_atom": 112}, {"atoms": "Si2–F3", "group": "F", "length_ang": 1.606, "bond_order": 0.63, "charge": -0.58, "hydrogen_bonds_accepted": 0, "angle_from_the_leaving_atom": 107}, {"atoms": "Si2–O4", "group": "O(Si)", "length_ang": 1.603, "bond_order": 0.75, "charge": -1.02, "hydrogen_bonds_accepted": 0, "angle_from_the_leaving_atom": 113}]}, {"point": "saddle 1", "what": "Between the two ends of its descents, Si2–O10 forms.", "unstable_mode_per_cm": "117i", "that_mode_mostly_changes": ["Si2–O10"], "free_energy_at_25_C_kJ_per_mol": {"ωB97M-V": 65.3, "PBE0-D3(BJ)": 67.5, "r²SCAN-D4": 62.3, "LC-ωPBE-D3(BJ)": 68.7, "ωB97M-V in C-PCM": 72.2}, "energy_without_thermal_terms_by_ωB97M-V_kJ_per_mol": -9.6, "centre": "Si2", "centre's_charge": 1.96, "centre's_neighbours": [{"atoms": "Si2–O6", "group": "O(Si), which leaves", "length_ang": 1.623, "bond_order": 0.72, "charge": -1.02, "hydrogen_bonds_accepted": 0}, {"atoms": "Si2–O1", "group": "OH", "length_ang": 1.654, "bond_order": 0.71, "charge": -0.87, "hydrogen_bonds_accepted": 1, "angle_from_the_leaving_atom": 118}, {"atoms": "Si2–F3", "group": "F", "length_ang": 1.651, "bond_order": 0.57, "charge": -0.61, "hydrogen_bonds_accepted": 0, "angle_from_the_leaving_atom": 100}, {"atoms": "Si2–O4", "group": "O(Si)", "length_ang": 1.62, "bond_order": 0.74, "charge": -1.01, "hydrogen_bonds_accepted": 0, "angle_from_the_leaving_atom": 117}, {"atoms": "Si2–O10", "group": "OH₂", "length_ang": 2.264, "bond_order": 0.21, "charge": -0.71, "hydrogen_bonds_accepted": 0, "angle_from_the_leaving_atom": 81}]}, {"point": "intermediate 1", "what": "an adduct", "molecules": "Si₃H₉O₄F + H₃O⁺ + 2 H₂O", "free_energy_at_25_C_kJ_per_mol": {"ωB97M-V": 64.6, "PBE0-D3(BJ)": 69.0, "r²SCAN-D4": 62.0, "LC-ωPBE-D3(BJ)": 69.8, "ωB97M-V in C-PCM": 79.4}, "energy_without_thermal_terms_by_ωB97M-V_kJ_per_mol": -18.9, "centre": "Si2", "centre's_charge": 1.93, "centre's_neighbours": [{"atoms": "Si2–O6", "group": "O(Si), which leaves", "length_ang": 1.642, "bond_order": 0.7, "charge": -1.02, "hydrogen_bonds_accepted": 0}, {"atoms": "Si2–O1", "group": "OH", "length_ang": 1.682, "bond_order": 0.67, "charge": -0.84, "hydrogen_bonds_accepted": 1, "angle_from_the_leaving_atom": 119}, {"atoms": "Si2–F3", "group": "F", "length_ang": 1.699, "bond_order": 0.51, "charge": -0.62, "hydrogen_bonds_accepted": 0, "angle_from_the_leaving_atom": 94}, {"atoms": "Si2–O4", "group": "O(Si)", "length_ang": 1.642, "bond_order": 0.7, "charge": -1.02, "hydrogen_bonds_accepted": 0, "angle_from_the_leaving_atom": 121}, {"atoms": "Si2–O10", "group": "OH₂", "length_ang": 1.909, "bond_order": 0.38, "charge": -0.69, "hydrogen_bonds_accepted": 0, "angle_from_the_leaving_atom": 86}]}, {"point": "saddle 2", "what": "Between the two ends of its descents, H22 moves from O9 to O8 and H26 moves from O11 to O6.", "unstable_mode_per_cm": "97i", "that_mode_mostly_changes": ["O8–H22", "O9–H22"], "free_energy_at_25_C_kJ_per_mol": {"ωB97M-V": 83.0, "PBE0-D3(BJ)": 80.8, "r²SCAN-D4": 73.0, "LC-ωPBE-D3(BJ)": 81.1, "ωB97M-V in C-PCM": 92.6}, "energy_without_thermal_terms_by_ωB97M-V_kJ_per_mol": 9.2, "centre": "Si2", "centre's_charge": 1.93, "centre's_neighbours": [{"atoms": "Si2–O6", "group": "O(Si), which leaves", "length_ang": 1.762, "bond_order": 0.51, "charge": -0.97, "hydrogen_bonds_accepted": 1}, {"atoms": "Si2–O1", "group": "OH", "length_ang": 1.659, "bond_order": 0.74, "charge": -0.91, "hydrogen_bonds_accepted": 0, "angle_from_the_leaving_atom": 90}, {"atoms": "Si2–F3", "group": "F", "length_ang": 1.712, "bond_order": 0.51, "charge": -0.64, "hydrogen_bonds_accepted": 0, "angle_from_the_leaving_atom": 174}, {"atoms": "Si2–O4", "group": "O(Si)", "length_ang": 1.654, "bond_order": 0.68, "charge": -1.01, "hydrogen_bonds_accepted": 0, "angle_from_the_leaving_atom": 91}, {"atoms": "Si2–O9", "group": "OH₂", "length_ang": 1.74, "bond_order": 0.55, "charge": -0.73, "hydrogen_bonds_accepted": 0, "angle_from_the_leaving_atom": 87}], "other_changing_bonds": [{"atoms": "O6–H26", "length_ang": 1.408, "bond_order": 0.24}, {"atoms": "O8–H22", "length_ang": 1.283, "bond_order": 0.35}, {"atoms": "O9–H22", "length_ang": 1.137, "bond_order": 0.48}, {"atoms": "O11–H26", "length_ang": 1.071, "bond_order": 0.58}]}, {"point": "intermediate 2", "what": "an adduct", "molecules": "Si₃H₉O₄F + H₃O⁺ + 2 H₂O", "free_energy_at_25_C_kJ_per_mol": {"ωB97M-V": 78.5, "PBE0-D3(BJ)": 78.4, "r²SCAN-D4": 74.8, "LC-ωPBE-D3(BJ)": 77.9, "ωB97M-V in C-PCM": 88.5}, "energy_without_thermal_terms_by_ωB97M-V_kJ_per_mol": -1.5, "centre": "Si2", "centre's_charge": 1.94, "centre's_neighbours": [{"atoms": "Si2–O6", "group": "OH(Si), which leaves", "length_ang": 1.951, "bond_order": 0.35, "charge": -0.83, "hydrogen_bonds_accepted": 0}, {"atoms": "Si2–O1", "group": "OH", "length_ang": 1.648, "bond_order": 0.75, "charge": -0.9, "hydrogen_bonds_accepted": 0, "angle_from_the_leaving_atom": 89}, {"atoms": "Si2–F3", "group": "F", "length_ang": 1.674, "bond_order": 0.54, "charge": -0.62, "hydrogen_bonds_accepted": 0, "angle_from_the_leaving_atom": 178}, {"atoms": "Si2–O4", "group": "O(Si)", "length_ang": 1.645, "bond_order": 0.68, "charge": -1.01, "hydrogen_bonds_accepted": 0, "angle_from_the_leaving_atom": 84}, {"atoms": "Si2–O8", "group": "OH", "length_ang": 1.678, "bond_order": 0.66, "charge": -0.85, "hydrogen_bonds_accepted": 1, "angle_from_the_leaving_atom": 85}]}, {"point": "saddle 3", "what": "Between the two ends of its descents, Si2–O6 breaks.", "unstable_mode_per_cm": "140i", "that_mode_mostly_changes": ["Si2–O6"], "free_energy_at_25_C_kJ_per_mol": {"ωB97M-V": 78.9, "PBE0-D3(BJ)": 81.1, "r²SCAN-D4": 77.5, "LC-ωPBE-D3(BJ)": 83.9, "ωB97M-V in C-PCM": 86.3}, "energy_without_thermal_terms_by_ωB97M-V_kJ_per_mol": 0.5, "centre": "Si2", "centre's_charge": 1.96, "centre's_neighbours": [{"atoms": "Si2–O6", "group": "OH(Si), which leaves", "length_ang": 2.246, "bond_order": 0.21, "charge": -0.86, "hydrogen_bonds_accepted": 0}, {"atoms": "Si2–O1", "group": "OH", "length_ang": 1.642, "bond_order": 0.75, "charge": -0.88, "hydrogen_bonds_accepted": 1, "angle_from_the_leaving_atom": 83}, {"atoms": "Si2–F3", "group": "F", "length_ang": 1.642, "bond_order": 0.58, "charge": -0.6, "hydrogen_bonds_accepted": 0, "angle_from_the_leaving_atom": 180}, {"atoms": "Si2–O4", "group": "O(Si)", "length_ang": 1.622, "bond_order": 0.72, "charge": -1.01, "hydrogen_bonds_accepted": 0, "angle_from_the_leaving_atom": 80}, {"atoms": "Si2–O8", "group": "OH", "length_ang": 1.659, "bond_order": 0.7, "charge": -0.86, "hydrogen_bonds_accepted": 1, "angle_from_the_leaving_atom": 82}], "other_imaginary_modes_counted_as_real_per_cm": ["18i"]}, {"point": "the products' complex", "molecules": "Si₂H₅O₃F + SiH₄O + H₃O⁺ + 2 H₂O", "energy_without_thermal_terms_by_ωB97M-V_kJ_per_mol": -23.4, "centre": "Si2", "centre's_charge": 2.0, "centre's_neighbours": [{"atoms": "Si2–O6", "group": "OH(Si), which leaves", "length_ang": 3.636, "bond_order": 0, "charge": -0.87, "hydrogen_bonds_accepted": 1}, {"atoms": "Si2–O1", "group": "OH", "length_ang": 1.614, "bond_order": 0.8, "charge": -0.92, "hydrogen_bonds_accepted": 0}, {"atoms": "Si2–F3", "group": "F", "length_ang": 1.606, "bond_order": 0.63, "charge": -0.58, "hydrogen_bonds_accepted": 0}, {"atoms": "Si2–O4", "group": "O(Si)", "length_ang": 1.61, "bond_order": 0.74, "charge": -1.02, "hydrogen_bonds_accepted": 0}, {"atoms": "Si2–O11", "group": "OH", "length_ang": 1.628, "bond_order": 0.75, "charge": -0.89, "hydrogen_bonds_accepted": 1}], "imaginary_modes_counted_as_real_per_cm": ["4i"]}], "barrier": {"range_over_the_methods_kJ_per_mol": 15.1, "that_range_as_percent_of_ωB97M-V's_barrier": 18, "by_ωB97M-V_it_runs": "from the separate reactants to saddle 2", "its_parts_by_ωB97M-V_kJ_per_mol": {"energy_in_a_vacuum": 52.3, "the_continuum": -43.1, "zero_point_energy": 8.2, "thermal_enthalpy": -9.1, "minus_T_times_entropy": 74.8}, "the_same_rise_by_the_structures'_B3LYP-D4_kJ_per_mol": 87.9}, "rates": [{"celsius": 25, "barrier_by_ωB97M-V_kJ_per_mol": 83.0, "log10_of_the_rate_per_second_with_1_mol_per_L_of_etchant": {"ωB97M-V": -1.8, "PBE0-D3(BJ)": -1.4, "r²SCAN-D4": -0.8, "LC-ωPBE-D3(BJ)": -1.9, "ωB97M-V in C-PCM": -3.4}, "log10_of_the_dilute_rate_constant_from_the_separate_reactants_by_ωB97M-V_L_per_mol_s": -1.8}, {"celsius": 80, "barrier_by_ωB97M-V_kJ_per_mol": 95.9, "log10_of_the_rate_per_second_with_1_mol_per_L_of_etchant": {"ωB97M-V": -1.3, "PBE0-D3(BJ)": -1.0, "r²SCAN-D4": -0.4, "LC-ωPBE-D3(BJ)": -1.3, "ωB97M-V in C-PCM": -2.7}}, {"celsius": 160, "barrier_by_ωB97M-V_kJ_per_mol": 114.3, "log10_of_the_rate_per_second_with_1_mol_per_L_of_etchant": {"ωB97M-V": -0.8, "PBE0-D3(BJ)": -0.6, "r²SCAN-D4": 0.1, "LC-ωPBE-D3(BJ)": -0.7, "ωB97M-V in C-PCM": -2.0}}], "net_reaction": {"about": "That bond's reaction with the neutral reagent, between separate molecules in the continuum with no explicit water, each at 1 mol/L but for water, which is pure. Against eight measured equilibria, ωB97M-V's net reactions are 28 kJ/mol (109%) too favourable for the four in which HF replaces a borate's OH, and 6 (47%) off on average for the rest.", "smiles": "O + O[Si](F)(O[SiH3])O[SiH3] >> O[SiH3] + O[Si](O)(F)O[SiH3]", "free_energy_at_25_C_kJ_per_mol": {"ωB97M-V": 4.1, "PBE0-D3(BJ)": 5.2, "r²SCAN-D4": 3.2, "LC-ωPBE-D3(BJ)": 7.0, "CCSD(T)": 6.6, "ωB97M-V in C-PCM": 4.3}, "energy_without_thermal_terms_by_ωB97M-V_kJ_per_mol": 18.5}, "other_saddles_or_held_points": {"about": "These are the structures' own B3LYP-D4 energies, with no thermal terms, above the reactants' complex. None is on the paths above.", "list": [{"between": ["intermediate 1", "an adduct"], "is_a_saddle": true, "energy_kJ_per_mol": 59.4, "changing_bonds_ang": ["O–H 1.27", "O–H 1.15"]}, {"between": ["the products' complex", "an adduct"], "is_a_saddle": true, "energy_kJ_per_mol": 70.7, "changing_bonds_ang": ["Si–O 2.30", "O–H 1.14", "O–H 1.29"]}]}, "starts_in_the_search": 9806, "series": ["Si(OSiH₃)–OSiH₃, with OH or F on the centre, in which what changes is the number of F groups on the centre", "Si(OSiH₃)(OH)F–OSiH₃ with each etchant"], "structures_ang": {"the separate cluster": ["O -0.036 1.935 1.683", "Si -0.696 0.693 0.876", "F -2.232 0.541 1.327", "O 0.033 -0.699 1.204", "Si 0.593 -2.206 0.819", "O -0.705 1.048 -0.687", "Si 0.006 1.162 -2.175", "H 0.151 1.854 2.631", "H -0.295 -3.216 1.436", "H 1.966 -2.336 1.355", "H 0.599 -2.362 -0.654", "H 0.377 2.574 -2.418", "H -0.974 0.709 -3.186", "H 1.213 0.304 -2.208"], "the reactants' complex": ["O -0.740 1.838 0.204", "Si -1.279 0.885 -0.995", "F -2.179 1.822 -1.939", "O -0.064 0.358 -1.898", "Si 0.874 -0.670 -2.780", "O -2.223 -0.292 -0.448", "Si -2.543 -1.856 -0.024", "O 0.529 -1.181 1.230", "O -0.846 0.733 2.636", "O 1.962 2.351 0.154", "O 2.581 -0.072 0.318", "H -0.823 1.509 1.140", "H 0.195 -0.962 -4.064", "H 2.170 -0.003 -3.034", "H 1.080 -1.924 -2.023", "H -3.907 -2.175 -0.505", "H -1.561 -2.761 -0.661", "H -2.491 -1.981 1.449", "H 0.065 -0.583 1.863", "H 0.698 -2.006 1.710", "H 3.334 -0.182 0.925", "H -1.729 0.494 2.963", "H -0.415 1.205 3.367", "H 0.976 2.307 0.130", "H 2.229 2.745 -0.692", "H 1.742 -0.557 0.735", "H 2.365 0.958 0.238"], "saddle 1": ["O -1.934 -1.070 -0.132", "Si -0.636 -1.265 0.874", "F -0.641 -2.915 0.927", "O -0.837 -0.976 2.456", "Si -0.819 0.239 3.576", "O 0.842 -1.010 0.256", "Si 2.168 -1.803 -0.323", "O 0.521 0.974 -2.879", "O -1.813 0.345 -2.434", "O -0.699 0.993 0.738", "O 1.435 2.029 -0.699", "H -2.410 -1.889 -0.346", "H -0.904 -0.425 4.898", "H 0.441 1.012 3.501", "H -1.986 1.134 3.409", "H 3.132 -0.771 -0.766", "H 1.787 -2.661 -1.470", "H 2.773 -2.635 0.744", "H 1.025 0.175 -3.115", "H 0.936 1.373 -2.039", "H -0.512 0.691 -2.667", "H -1.886 -0.139 -1.570", "H -2.367 1.137 -2.347", "H -1.499 1.363 0.332", "H 0.062 1.379 0.245", "H 2.311 1.716 -0.416", "H 1.508 2.997 -0.751"], "intermediate 1": ["O -0.649 -0.990 -0.921", "Si 0.183 -0.789 0.527", "F 0.170 -2.459 0.836", "O -0.667 -0.406 1.879", "Si -1.333 -1.229 3.146", "O 1.821 -0.682 0.488", "Si 3.095 -1.723 0.626", "O 1.148 1.799 -2.300", "O -1.289 0.859 -2.547", "O 0.185 1.084 0.156", "O -2.230 2.187 -0.488", "H -0.880 -1.907 -1.140", "H -0.290 -1.964 3.900", "H -1.964 -0.221 4.029", "H -2.365 -2.181 2.669", "H 4.328 -0.919 0.460", "H 3.040 -2.762 -0.430", "H 3.102 -2.370 1.959", "H 1.861 1.278 -2.703", "H 1.366 2.728 -2.479", "H -0.383 1.291 -2.658", "H -1.076 0.033 -1.965", "H -1.782 1.459 -1.903", "H -0.704 1.518 0.091", "H 0.681 1.367 -0.655", "H -3.047 1.845 -0.087", "H -2.322 3.154 -0.492"], "saddle 2": ["O 2.162 -0.011 1.080", "Si 0.869 0.928 0.632", "F 1.043 1.948 1.995", "O 0.998 2.195 -0.425", "Si 1.155 3.834 -0.355", "O 0.521 -0.180 -0.694", "Si 0.066 0.227 -2.243", "O -2.396 -0.873 0.251", "O -0.714 0.552 1.248", "O -1.469 -3.408 0.548", "O 0.854 -2.593 -0.240", "H 2.602 0.280 1.892", "H 2.432 4.216 0.296", "H 0.023 4.441 0.385", "H 1.150 4.328 -1.752", "H -1.086 1.156 -2.237", "H 1.190 0.811 -3.009", "H -0.338 -1.050 -2.880", "H -0.030 -2.970 0.101", "H -2.142 -1.825 0.378", "H -3.252 -0.753 0.694", "H -1.506 -0.119 0.784", "H -1.005 0.969 2.075", "H -1.508 -3.764 1.452", "H -1.865 -4.091 -0.021", "H 0.726 -1.546 -0.422", "H 1.521 -2.701 0.463"], "intermediate 2": ["O 1.748 1.386 1.635", "Si 1.617 0.237 0.460", "F 3.265 0.230 0.168", "O 1.509 -1.358 0.851", "Si 2.491 -2.678 0.993", "O -0.315 0.215 0.735", "Si -1.226 -1.150 1.169", "O 1.233 0.694 -1.108", "O -1.596 2.443 0.333", "O -2.764 1.126 -1.763", "O -0.732 -0.056 -2.554", "H 0.941 1.627 2.110", "H 3.537 -2.438 2.014", "H 3.127 -2.989 -0.309", "H 1.630 -3.807 1.412", "H -1.123 -2.181 0.120", "H -0.794 -1.651 2.487", "H -2.612 -0.636 1.246", "H -0.810 1.088 0.595", "H -3.120 1.720 -2.443", "H 2.001 0.873 -1.675", "H -2.111 2.764 1.092", "H -1.011 3.177 0.082", "H -1.622 0.444 -2.226", "H -2.459 1.705 -1.023", "H 0.052 0.232 -1.955", "H -0.856 -1.016 -2.445"], "saddle 3": ["O 1.115 1.392 -0.078", "Si 0.864 0.040 -0.975", "F 1.616 0.563 -2.338", "O 1.728 -1.298 -0.665", "Si 3.005 -2.190 -1.227", "O -0.161 -0.672 0.893", "Si 0.267 -2.104 1.657", "O -0.662 -0.155 -1.597", "O -2.393 0.601 1.788", "O -0.798 3.440 -0.681", "O -2.466 1.529 -0.641", "H 0.922 1.314 0.869", "H 4.232 -1.361 -1.228", "H 2.716 -2.666 -2.600", "H 3.163 -3.339 -0.310", "H 0.097 -3.251 0.741", "H 1.661 -2.020 2.138", "H -0.654 -2.246 2.810", "H -0.969 -0.205 1.231", "H -0.889 4.107 0.018", "H -0.713 -0.108 -2.567", "H -2.258 1.239 2.509", "H -3.119 0.024 2.078", "H 0.003 2.920 -0.451", "H -2.556 1.236 0.324", "H -1.873 2.384 -0.636", "H -1.880 0.826 -1.062"], "the products' complex": ["O 1.125 1.987 0.219", "Si 1.644 0.586 0.831", "F 3.117 0.912 1.382", "O 0.768 0.014 2.053", "Si 0.014 0.257 3.506", "O -0.642 -1.880 -0.552", "Si -1.667 -2.227 0.721", "O -0.880 -0.090 -2.403", "O -1.327 2.041 -0.985", "O 1.686 0.021 -2.895", "O 1.739 -0.621 -0.258", "H 0.231 2.045 -0.200", "H -0.512 -1.047 3.960", "H 0.995 0.785 4.483", "H -1.093 1.225 3.327", "H -0.958 -3.061 1.719", "H -2.809 -2.957 0.132", "H -2.144 -0.979 1.363", "H 0.089 -0.014 -2.689", "H -0.898 -0.838 -1.712", "H -1.105 0.763 -1.896", "H 2.041 0.887 -3.158", "H -1.533 2.852 -1.480", "H -2.059 1.927 -0.356", "H 2.032 -0.614 -3.545", "H 0.280 -1.579 -0.351", "H 1.866 -0.395 -1.214"]}, "run_times": ["search by a learned potential (OrbMol-v2) plus a model of solvation (27 atoms): 591 s on 32 vCPUs (AMD EPYC).", "convergence of saddles, with the descents to their ends, by B3LYP-D4 in C-PCM water, in PySCF, 5 runs (27 atoms): 413 to 1,910 s each on 8 vCPUs (AMD EPYC, Intel Xeon).", "relaxation of the lowest candidates by B3LYP-D4 in C-PCM water, in PySCF, 5 runs (27 atoms): 41 to 450 s each on 8 vCPUs (AMD EPYC, Intel Xeon).", "vibrations by B3LYP-D4 in C-PCM water, in PySCF, 8 runs (14 to 27 atoms): 130 to 1,431 s each on 16 vCPUs (AMD EPYC, Intel Xeon).", "search by a learned potential (OrbMol-v2) plus a model of solvation, 3 runs (11 to 14 atoms): 97 to 310 s each on 16 vCPUs (AMD EPYC).", "relaxation of the lowest candidates by B3LYP-D4 in C-PCM water, in PySCF, 5 runs (3 to 14 atoms): 17 to 327 s each on 4 vCPUs (AMD EPYC).", "vibrations by B3LYP-D4 in C-PCM water, in PySCF, 4 runs (3 to 13 atoms): 7 to 245 s each on 4 vCPUs (AMD EPYC, Intel Xeon).", "search by a learned potential (OrbMol-v2) plus a model of solvation, 2 runs (3 to 6 atoms): 10 to 18 s each on 4 vCPUs (AMD EPYC).", "def2-TZVPD single points in PySCF, in four functionals in SMD water, and in ωB97M-V also in C-PCM and a vacuum, 12 runs (3 to 27 atoms): 18 to 1,343 s each on 4 vCPUs (AMD EPYC, Intel Xeon)."]}